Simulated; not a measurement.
{"formula": "PbBr2", "space_group": "Pnma", "property": "an insulator's quasiparticle gap, as photoemission measures it", "method": {"name": "G₀W₀, starting from the crystal as relaxed in r²SCAN+rVV10", "program": "dft", "settings": {"start": "HSE06"}, "as_run": ["G₀W₀ from HSE06, by the DFT code, on the structure that r²SCAN+rVV10 relaxed in the DFT code, with the screening's full dependence on frequency and without spin–orbit coupling or phonons."], "by_quantity": ["band gap, least direct gap: G₀W₀ from HSE06"], "in_general": "One step of many-body perturbation theory corrects a starting functional's band edges for screened exchange and correlation. Excitons, phonons and spin–orbit coupling, which usually lower absorption edges, are left out. Started from r²SCAN it averaged 0.1 eV above 24 simple solids' measured gaps, and started from HSE06 0.3, scattering by 0.2. From r²SCAN, shallow filled d levels left gaps too narrow, by 1.4 eV in CuCl and 0.5 in ZnO, probably partly because our basis is incomplete. The DFT code calculates the quasiparticle levels. Our own scripts extrapolate them in plane waves and k-points, interpolate the corrections onto the crystal's denser bands, and for heavy atoms may estimate spin–orbit coupling from its effect in r²SCAN."}, "notes": ["G₀W₀ from HSE06, by the DFT code, on the structure that r²SCAN+rVV10 relaxed in the DFT code, with the screening's full dependence on frequency and without spin–orbit coupling or phonons."], "caution": "Some of these results are doubtful; see the notes after them.", "structure": {"cell": {"a": 8.004, "b": 4.725, "c": 9.581}, "sites": [["Pb", "4c", 0.2344, 0.25, 0.0895], ["Br", "4c", 0.0172, 0.25, 0.8384], ["Br", "4c", 0.1419, 0.25, 0.4206]], "relaxed_in": "r²SCAN+rVV10", "starting_structure": "a measured one from the Crystallography Open Database"}, "values": {"band_gap_by_G₀W₀_from_HSE06_in_eV": 4.88, "least_direct_gap_by_G₀W₀_from_HSE06_in_eV": 5.01, "excess_of_the_least_direct_gap_over_the_band_gap_by_G₀W₀_from_HSE06_in_eV": 0.13}, "notes_on_the_results": {"notes": ["Band gap by G₀W₀: 4.88 eV, indirect, from a point near k = (0, 0.33, 0) to a point near k = (0.37, 0, 0.41). The least direct gap is 5.01 eV, at a point near k = (0.37, 0, 0.37). In r²SCAN+rVV10 the valence-band top is at a point near k = (0.39, 0.45, 0.03), where G₀W₀'s band is too near its own top to tell which is higher. Here k is in the reciprocal axes of the conventional cell.", "In HSE06, G₀W₀'s two edge states lie 4.03 eV apart. With bare exact exchange in place of HSE06's exchange and correlation they would lie 9.8 eV apart, so screening takes back 4.9 eV. The quasiparticles' weights Z are 0.79 at the top and 0.82 at the bottom.", "Convergence: 16 k-points, with the screening and the empty bands cut off at 100 eV, give an unconverged 4.60 eV. Extrapolating the mesh, from 8 and 16 points, changes that by −0.02 eV. Extrapolating the basis, by runs with harder PAW files and cutoffs of up to 260 eV on a coarser mesh, from r²SCAN, and by a remainder that is fitted to higher cutoffs in small cells, changes it by +0.29 eV. An edge lies between the mesh's points, where the correction is interpolated. The numerical error is about ±0.07 eV, mostly from the basis.", "Spin–orbit coupling narrows r²SCAN's gap by 0.67 eV."], "on_the_method": {"caveats": ["An edge lies between the mesh's points, where the correction is interpolated. The numerical error is about ±0.07 eV, mostly from the basis."], "uncertainty_of_the_calculation": {"band gap": "0.07 eV"}}}, "run_times": {"this_calculation": ["G₀W₀@HSE06 quasiparticle energies with their ground state (12 atoms, 8 k-points, 879 bands, 100 eV screening cutoff): 86 min on 4 vCPUs (AMD EPYC).", "G₀W₀@HSE06 quasiparticle energies with their ground state (12 atoms, 16 k-points, 879 bands, 100 eV screening cutoff): 11 min on 16 vCPUs (AMD EPYC).", "G₀W₀@r²SCAN quasiparticle energies with their ground state, 3 runs (12 atoms, 2 k-points): from 63 s (879 bands, 100 eV screening cutoff) to 24 min (1,856 bands, 165 eV screening cutoff) on 4 vCPUs (AMD EPYC), summing to 28 min.", "G₀W₀@r²SCAN quasiparticle energies with their ground state (12 atoms, 2 k-points, 3,561 bands, 260 eV screening cutoff): 35 min on 16 vCPUs (Intel Xeon).", "r²SCAN+rVV10 single point with band energies (12 atoms, 45 k-points, bands at 2 k-points): 8 s on 4 vCPUs (AMD EPYC).", "r²SCAN single point, 2 runs (12 atoms): 7 s (45 k-points) and 12 s (108 k-points) on 4 vCPUs (AMD EPYC).", "r²SCAN single point with band energies, 3 runs (12 atoms, 45 k-points): from 7 s (bands at 56 k-points) to 13 s (bands at 77 k-points) on 16 vCPUs, summing to 29 s.", "r²SCAN single point with band energies, 2 runs (12 atoms, 45 k-points): 5 s (bands at 4 k-points) and 11 s (bands at 30 k-points) on 4 vCPUs (AMD EPYC).", "r²SCAN+SOC single point with band energies (12 atoms, 45 k-points, with a search for the band edges over many further k-points): 6.2 min on 16 vCPUs (Intel Xeon).", "Together these used 22 vCPU-hours."]}}